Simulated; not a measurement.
{"formula": "HfZr3Cu2", "space_group": "P4mm", "property": "optical response and colour of a metal", "method": {"name": "r²SCAN", "program": "dft", "known_error": "In our tests on 21 metals, its reflectance near 633 nm missed the measured one by 4 percentage points in the median, but by 19 to 28 in copper, TiN and AuAl₂, and in an earlier test by 38 in VN."}, "notes": ["The spectrum is that of independent particles, without local fields or spin–orbit coupling. The free electrons' damping isn't calculated, but taken as 0.1 eV. The transitions between bands are smeared by 0.1 eV, and their lifetimes, which would smooth peaks and dips, are left out.", "A reflectance is a flat surface's at normal incidence, and the colour is that of its mirror reflection in daylight. They and ε are means over polarisations. The film is free-standing and has that mean ε, and the sunlight is AM1.5G. The sphere is far smaller than the wavelength, and a value for a range is a mean over photon energy. The dip is the lowest clear local minimum from 390 to 750 nm, and its place is only rough.", "r²SCAN puts the filled d bands of Cu too high, so any transitions from them begin too low, in a true metal by some tenths of an eV.", "The lowest plasmon is taken as the first energy at which ε₁ rises through zero with an ε₂ under 2, or under 5 if that zero is sharp. The strongest peak of energy loss can lie far higher. Over 8 eV ε₁ often grazes zero, so the plasmon can be many eV wide, and another zero could have counted. Its energy hasn't been tested against measurement."], "values": {"unscreened_plasma_energy_of_free_electrons_eV": 3.56, "least_unscreened_plasma_energy_over_polarisations_eV": 3.0, "polarisation_of_plasmon_and_onset": "across c", "lowest_plasmon_eV": 15.77, "interband_onset_eV": null, "reflectance_percent": {"450 nm": 63, "550 nm": 55, "633 nm": 55, "650 nm": 55}, "permittivity_at_633_nm": {"ε1": -0.27, "ε2": 21}, "dip_in_reflectance": {"wavelength_nm": 570, "reflectance_percent": 53}, "interband_ε2": {"0.5 eV": 59, "0.75 eV": 49, "1 eV": 39, "1.25 eV": 34, "1.5 eV": 31, "2 eV": 21, "3 eV": 13, "5 eV": 10}, "plasmonic_quality_−ε1/ε2_at_633_nm": 0.01, "colour_CIELAB": {"L*": 79, "a*": 1, "b*": -7, "C*": 7}, "sunlight_absorbed_by_an_opaque_piece_percent": 40, "daylight_through_a_10_nm_film_percent": 20, "width_of_hyperbolic_range_eV": 0.0, "absorption_of_a_small_sphere_in_water_um2_per_um3": {"400 to 700 nm": 13, "700 to 1350 nm": 4.6}, "mean_interband_ε2_from_800_to_2500_nm": 42}, "structure": {"cell": {"a": 3.203, "c": 11.184}, "sites": [["Hf", "1a", 0, 0, 0], ["Zr", "1a", 0, 0, 0.3062], ["Zr", "1b", 0.5, 0.5, 0.4999], ["Zr", "1b", 0.5, 0.5, 0.8109], ["Cu", "1a", 0, 0, 0.6537], ["Cu", "1b", 0.5, 0.5, 0.1458]], "relaxed_in": "r²SCAN", "starting_structure": "a calculated one, made by putting other elements into a structure from the Materials Project or the Crystallography Open Database and relaxing it with the learned potential PET-OMat"}, "ground_state": {"method": "r²SCAN", "program": "dft", "energy_above_hull_meV_per_atom": 0, "magnetic_order": "none"}, "notes_on_the_results": {"notes": ["The free electrons' plasma energy is 3.56 eV (3.8 across c and 3.0 along c). The plasmon is given for light polarised across c, where the crystal conducts best. That polarisation's ε₁ first rises through zero at 0.90 eV, but with an ε₂ of 37 that is too damped to count as a plasmon. The lowest zero that is sharp, or has little loss, is the plasmon at 15.77 eV.", "For light polarised across c, the ε₂ of the transitions between bands is already over 1 at 0.3 eV, the lowest energy that is looked at, so no onset is given. A clear window, in which it stays under 1 just above the plasmon, is looked for only where the plasmon lies under 5 eV.", "At 633 nm, by axis, ε is 2.8 + 19i across c and −6.4 + 25i along c. Depending on the polarisation, it reflects 51% across c and 62% along c, a contrast of 11 points.", "The absorption of a small sphere of it in water has no strong, clear peak between 0.5 and 5 eV, but rises to 50 μm² per μm³ by 5 eV. The sphere's plasmon needs ε₁ near −3.5 and a small ε₂.", "From 1.13 eV to 2.50 eV, ε₁ is negative for one polarisation and positive for another, and that is the widest of several such stretches. But to count as hyperbolic it has to be larger in size than ε₂ in both, and no such range is 0.05 eV wide. Within that stretch it comes nearest at 2.13 eV, where ε is 6.0 + 20i across c and −6.2 + 21i along c."]}, "run_times": {"this_property": ["r²SCAN single point with independent-particle optics (6 atoms, 512 k-points, 54 empty bands, k·p interpolation between the k-points): 36 min on 4 vCPUs (AMD EPYC)."]}}